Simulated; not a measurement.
{"material": "amorphous Ba₀.₈Nb₀.₂O₁.₃ on GaN", "family": "amorphous insulators on GaN and silicon carbide", "design": {"channel": "GaN", "host": "Ba", "guest": "Nb", "share": 0.2, "nitrogen": 0}, "what": "one periodic stack of amorphous Ba₀.₈Nb₀.₂O₁.₃ and GaN(0001), with two interfaces", "formula": "Ba32Ga120Nb8H18N120O61", "method": "Quenched from the melt with the learned potential PET-MAD, and partly relaxed in r²SCAN with the channel's inner planes held. The barriers use this stack's line-up, HSE06 edges for the channel, and dielectric-dependent PBE0 edges for the vibrating glass. The channel is two mirrored halves, whose backs are capped with hydrogen and face each other across a gap.", "check_against_measurements": {"summary": "Barriers for holes were compared with 18 photoemission values from three groups, mostly of simple oxides on GaN. A change of insulator within one group's values was 0.63 eV off, against 1.03 eV for predicting no change, but among the metal oxides alone it was hardly better than predicting no change. Barriers for electrons failed the same check (1.6 eV off, no better than no change), and oxynitrides, the interface's own dipole and the other properties are unchecked.", "properties": {"barrier for holes": {"bar": "missed, with an error in a change of 0.63 eV, where 0.5 was allowed and predicting no change gives 1.03", "least_change_taken_as_resolved": "0.65 eV"}}, "failed": {"barrier for electrons": "an error in a change of 1.63 eV, against a bar of 0.50 and 1.60 for predicting no change"}}, "known_limit": "Against 12 measured cases on GaN and SiC, ten of this method's conduction edges were within about 0.8 eV, as often high as low. MgO's was about 3 eV too low, and that of an oxide of Al and Ti 1.5 eV too high. So a change in the barrier for electrons between insulators was no better than predicting none.", "caveats": ["By our own rule, a cell is partly crystallised if its cations' strongest Bragg peak is over half a perfect crystal's. Glassy ones have 0.15 to 0.4 of it, and some lie between.", "The hybrid's gaps of these glasses can miss those of real films by about 2 eV either way. Silica's is 9.9 eV against a measured 8.9 (Afanas'ev and Stesmans, 2000), and MgO's barriers on GaN are 2.3 eV for holes and 0.1 for electrons, against a measured 1.2 and 2.8 (Supardan and colleagues, 2019)."], "quench_ps": 13.8, "partly_crystallised": false, "strongest_bragg_peak_of_the_cations": 0.207, "barriers_ev": {"electrons": 2.096, "holes": -0.645}, "r2scan_gap_at_one_k_point_ev": 1.044, "largest_force_left_ev_angstrom": 0.349, "structure_from_learned_potential": {"lattice_angstrom": [[9.567, 5.524, 0.0], [-9.567, 5.524, 0.0], [0.0, 0.0, 50.395]], "sites_fractional": [["Ga", 0.0006, 0.5054, 0.5564], ["Ga", 0.169, 0.8361, 0.5458], ["Ga", 0.0017, 0.0068, 0.5568], ["Ga", 0.1724, 0.3387, 0.5563], ["Ga", 0.3372, 0.6788, 0.5585], ["Ga", 0.3327, 0.1727, 0.5563], ["Ga", 0.503, 0.5007, 0.5611], ["Ga", 0.6614, 0.8371, 0.5589], ["Ga", 0.5043, 0.0034, 0.5593], ["Ga", 0.6762, 0.3401, 0.5583], ["Ga", 0.8359, 0.6672, 0.5586], ["Ga", 0.8352, 0.1706, 0.5471], ["N", 0.1683, 0.668, 0.5425], ["N", 0.338, 0.0056, 0.5442], ["N", 0.1655, 0.1696, 0.5428], ["N", 0.3386, 0.5091, 0.5457], ["N", 0.5009, 0.84, 0.5436], ["N", 0.505, 0.3353, 0.5451], ["N", 0.6697, 0.6722, 0.5461], ["N", 0.8332, 0.0006, 0.544], ["N", 0.6668, 0.1694, 0.5436], ["N", 0.8359, 0.5048, 0.5431], ["N", 0.0008, 0.8392, 0.5442], ["N", 0.004, 0.3388, 0.5435], ["Ga", 0.1675, 0.6637, 0.5039], ["Ga", 0.338, 0.0044, 0.5045], ["Ga", 0.1666, 0.167, 0.5048], ["Ga", 0.336, 0.5023, 0.5064], ["Ga", 0.5001, 0.8341, 0.5056], ["Ga", 0.5016, 0.3352, 0.5062], ["Ga", 0.6661, 0.6666, 0.5068], ["Ga", 0.8323, 0.9967, 0.5045], ["Ga", 0.6635, 0.1672, 0.5045], ["Ga", 0.833, 0.5005, 0.5052], ["Ga", 0.9961, 0.8331, 0.5044], ["Ga", 0.0034, 0.3365, 0.5041], ["N", 0.0, 0.5, 0.4925], ["N", 0.1667, 0.8333, 0.4925], ["N", 0.0, 0.0, 0.4925], ["N", 0.1667, 0.3333, 0.4925], ["N", 0.3333, 0.6667, 0.4925], ["N", 0.3333, 0.1667, 0.4925], ["N", 0.5, 0.5, 0.4925], ["N", 0.6667, 0.8333, 0.4925], ["N", 0.5, 0.0, 0.4925], ["N", 0.6667, 0.3333, 0.4925], ["N", 0.8333, 0.6667, 0.4925], ["N", 0.8333, 0.1667, 0.4925], ["Ga", 0.0, 0.5, 0.4537], ["Ga", 0.1667, 0.8333, 0.4537], ["Ga", 0.0, 0.0, 0.4537], ["Ga", 0.1667, 0.3333, 0.4537], ["Ga", 0.3333, 0.6667, 0.4537], ["Ga", 0.3333, 0.1667, 0.4537], ["Ga", 0.5, 0.5, 0.4537], ["Ga", 0.6667, 0.8333, 0.4537], ["Ga", 0.5, 0.0, 0.4537], ["Ga", 0.6667, 0.3333, 0.4537], ["Ga", 0.8333, 0.6667, 0.4537], ["Ga", 0.8333, 0.1667, 0.4537], ["N", 0.1667, 0.6667, 0.441], ["N", 0.3333, 1.0, 0.441], ["N", 0.1667, 0.1667, 0.441], ["N", 0.3333, 0.5, 0.441], ["N", 0.5, 0.8333, 0.441], ["N", 0.5, 0.3333, 0.441], ["N", 0.6667, 0.6667, 0.441], ["N", 0.8333, 1.0, 0.441], ["N", 0.6667, 0.1667, 0.441], ["N", 0.8333, 0.5, 0.441], ["N", 0.0, 0.8333, 0.441], ["N", 1.0, 0.3333, 0.441], ["Ga", 0.1667, 0.6667, 0.4021], ["Ga", 0.3333, 1.0, 0.4021], ["Ga", 0.1667, 0.1667, 0.4021], ["Ga", 0.3333, 0.5, 0.4021], ["Ga", 0.5, 0.8333, 0.4021], ["Ga", 0.5, 0.3333, 0.4021], ["Ga", 0.6667, 0.6667, 0.4021], ["Ga", 0.8333, 1.0, 0.4021], ["Ga", 0.6667, 0.1667, 0.4021], ["Ga", 0.8333, 0.5, 0.4021], ["Ga", 0.0, 0.8333, 0.4021], ["Ga", 1.0, 0.3333, 0.4021], ["N", 0.0, 0.5, 0.3894], ["N", 0.1667, 0.8333, 0.3894], ["N", 0.0, 0.0, 0.3894], ["N", 0.1667, 0.3333, 0.3894], ["N", 0.3333, 0.6667, 0.3894], ["N", 0.3333, 0.1667, 0.3894], ["N", 0.5, 0.5, 0.3894], ["N", 0.6667, 0.8333, 0.3894], ["N", 0.5, 0.0, 0.3894], ["N", 0.6667, 0.3333, 0.3894], ["N", 0.8333, 0.6667, 0.3894], ["N", 0.8333, 0.1667, 0.3894], ["Ga", 0.0, 0.5, 0.3506], ["Ga", 0.1667, 0.8333, 0.3506], ["Ga", 0.0, 0.0, 0.3506], ["Ga", 0.1667, 0.3333, 0.3506], ["Ga", 0.3333, 0.6667, 0.3506], ["Ga", 0.3333, 0.1667, 0.3506], ["Ga", 0.5, 0.5, 0.3506], ["Ga", 0.6667, 0.8333, 0.3506], ["Ga", 0.5, 0.0, 0.3506], ["Ga", 0.6667, 0.3333, 0.3506], ["Ga", 0.8333, 0.6667, 0.3506], ["Ga", 0.8333, 0.1667, 0.3506], ["N", 0.1667, 0.6667, 0.3379], ["N", 0.3333, 1.0, 0.3379], ["N", 0.1667, 0.1667, 0.3379], ["N", 0.3333, 0.5, 0.3379], ["N", 0.5, 0.8333, 0.3379], ["N", 0.5, 0.3333, 0.3379], ["N", 0.6667, 0.6667, 0.3379], ["N", 0.8333, 1.0, 0.3379], ["N", 0.6667, 0.1667, 0.3379], ["N", 0.8333, 0.5, 0.3379], ["N", 0.0, 0.8333, 0.3379], ["N", 1.0, 0.3333, 0.3379], ["H", 0.3333, 1.0, 0.3177], ["H", 0.1667, 0.1667, 0.3177], ["H", 0.3333, 0.5, 0.3177], ["H", 0.5, 0.8333, 0.3177], ["H", 0.6667, 0.6667, 0.3177], ["H", 0.6667, 0.1667, 0.3177], ["H", 0.8333, 0.5, 0.3177], ["H", 0.0, 0.8333, 0.3177], ["H", 1.0, 0.3333, 0.3177], ["Ga", 0.9972, 0.5119, 0.9978], ["Ga", 0.1669, 0.8335, 0.0081], ["Ga", 0.0016, 0.9962, 0.9986], ["Ga", 0.1676, 0.3353, 0.0075], ["Ga", 0.3304, 0.6632, 0.9981], ["Ga", 0.3338, 0.1704, 0.001], ["Ga", 0.5015, 0.499, 0.001], ["Ga", 0.6713, 0.8359, 0.9962], ["Ga", 0.4945, 0.9936, 0.9953], ["Ga", 0.6575, 0.3293, 0.9966], ["Ga", 0.8298, 0.6639, 0.011], ["Ga", 0.8377, 0.17, 0.9959], ["N", 0.1667, 0.6667, 0.0135], ["N", 0.3335, 0.0017, 0.0127], ["N", 0.1633, 0.165, 0.0133], ["N", 0.3359, 0.501, 0.0137], ["N", 0.5002, 0.8306, 0.0104], ["N", 0.5002, 0.3329, 0.0138], ["N", 0.6656, 0.6704, 0.0136], ["N", 0.8371, 0.0031, 0.0109], ["N", 0.6655, 0.1642, 0.0094], ["N", 0.8259, 0.4934, 0.0132], ["N", 0.9989, 0.8316, 0.015], ["N", 0.0008, 0.3417, 0.0111], ["Ga", 0.167, 0.6642, 0.0523], ["Ga", 0.337, 0.0026, 0.0521], ["Ga", 0.1664, 0.1649, 0.0524], ["Ga", 0.3354, 0.502, 0.0525], ["Ga", 0.5006, 0.8338, 0.0498], ["Ga", 0.5014, 0.3338, 0.0517], ["Ga", 0.663, 0.6679, 0.0526], ["Ga", 0.833, 0.0005, 0.0501], ["Ga", 0.6663, 0.1659, 0.0494], ["Ga", 0.8318, 0.4949, 0.0523], ["Ga", 0.0009, 0.8357, 0.0541], ["Ga", 0.9972, 0.3333, 0.0513], ["N", 0.0, 0.5, 0.0642], ["N", 0.1667, 0.8333, 0.0642], ["N", 0.0, 0.0, 0.0642], ["N", 0.1667, 0.3333, 0.0642], ["N", 0.3333, 0.6667, 0.0642], ["N", 0.3333, 0.1667, 0.0642], ["N", 0.5, 0.5, 0.0642], ["N", 0.6667, 0.8333, 0.0642], ["N", 0.5, 0.0, 0.0642], ["N", 0.6667, 0.3333, 0.0642], ["N", 0.8333, 0.6667, 0.0642], ["N", 0.8333, 0.1667, 0.0642], ["Ga", 0.0, 0.5, 0.1031], ["Ga", 0.1667, 0.8333, 0.1031], ["Ga", 0.0, 0.0, 0.1031], ["Ga", 0.1667, 0.3333, 0.1031], ["Ga", 0.3333, 0.6667, 0.1031], ["Ga", 0.3333, 0.1667, 0.1031], ["Ga", 0.5, 0.5, 0.1031], ["Ga", 0.6667, 0.8333, 0.1031], ["Ga", 0.5, 0.0, 0.1031], ["Ga", 0.6667, 0.3333, 0.1031], ["Ga", 0.8333, 0.6667, 0.1031], ["Ga", 0.8333, 0.1667, 0.1031], ["N", 0.1667, 0.6667, 0.1158], ["N", 0.3333, 1.0, 0.1158], ["N", 0.1667, 0.1667, 0.1158], ["N", 0.3333, 0.5, 0.1158], ["N", 0.5, 0.8333, 0.1158], ["N", 0.5, 0.3333, 0.1158], ["N", 0.6667, 0.6667, 0.1158], ["N", 0.8333, 1.0, 0.1158], ["N", 0.6667, 0.1667, 0.1158], ["N", 0.8333, 0.5, 0.1158], ["N", 0.0, 0.8333, 0.1158], ["N", 1.0, 0.3333, 0.1158], ["Ga", 0.1667, 0.6667, 0.1546], ["Ga", 0.3333, 1.0, 0.1546], ["Ga", 0.1667, 0.1667, 0.1546], ["Ga", 0.3333, 0.5, 0.1546], ["Ga", 0.5, 0.8333, 0.1546], ["Ga", 0.5, 0.3333, 0.1546], ["Ga", 0.6667, 0.6667, 0.1546], ["Ga", 0.8333, 1.0, 0.1546], ["Ga", 0.6667, 0.1667, 0.1546], ["Ga", 0.8333, 0.5, 0.1546], ["Ga", 0.0, 0.8333, 0.1546], ["Ga", 1.0, 0.3333, 0.1546], ["N", 0.0, 0.5, 0.1673], ["N", 0.1667, 0.8333, 0.1673], ["N", 0.0, 0.0, 0.1673], ["N", 0.1667, 0.3333, 0.1673], ["N", 0.3333, 0.6667, 0.1673], ["N", 0.3333, 0.1667, 0.1673], ["N", 0.5, 0.5, 0.1673], ["N", 0.6667, 0.8333, 0.1673], ["N", 0.5, 0.0, 0.1673], ["N", 0.6667, 0.3333, 0.1673], ["N", 0.8333, 0.6667, 0.1673], ["N", 0.8333, 0.1667, 0.1673], ["Ga", 0.0, 0.5, 0.2061], ["Ga", 0.1667, 0.8333, 0.2061], ["Ga", 0.0, 0.0, 0.2061], ["Ga", 0.1667, 0.3333, 0.2061], ["Ga", 0.3333, 0.6667, 0.2061], ["Ga", 0.3333, 0.1667, 0.2061], ["Ga", 0.5, 0.5, 0.2061], ["Ga", 0.6667, 0.8333, 0.2061], ["Ga", 0.5, 0.0, 0.2061], ["Ga", 0.6667, 0.3333, 0.2061], ["Ga", 0.8333, 0.6667, 0.2061], ["Ga", 0.8333, 0.1667, 0.2061], ["N", 0.1667, 0.6667, 0.2188], ["N", 0.3333, 1.0, 0.2188], ["N", 0.1667, 0.1667, 0.2188], ["N", 0.3333, 0.5, 0.2188], ["N", 0.5, 0.8333, 0.2188], ["N", 0.5, 0.3333, 0.2188], ["N", 0.6667, 0.6667, 0.2188], ["N", 0.8333, 1.0, 0.2188], ["N", 0.6667, 0.1667, 0.2188], ["N", 0.8333, 0.5, 0.2188], ["N", 0.0, 0.8333, 0.2188], ["N", 1.0, 0.3333, 0.2188], ["H", 0.3333, 1.0, 0.2391], ["H", 0.1667, 0.1667, 0.2391], ["H", 0.3333, 0.5, 0.2391], ["H", 0.5, 0.8333, 0.2391], ["H", 0.6667, 0.6667, 0.2391], ["H", 0.6667, 0.1667, 0.2391], ["H", 0.8333, 0.5, 0.2391], ["H", 0.0, 0.8333, 0.2391], ["H", 1.0, 0.3333, 0.2391], ["Ba", 0.1919, 0.5134, 0.6254], ["O", 0.2026, 0.0698, 0.6378], ["Ba", 0.5574, 0.8559, 0.8627], ["O", 0.7435, 0.65, 0.7832], ["O", 0.3745, 0.6149, 0.8832], ["O", 0.4355, 0.3476, 0.8431], ["Ba", 0.0915, 0.4553, 0.7687], ["O", 0.2837, 0.6083, 0.9643], ["O", 0.4471, 0.6959, 0.6392], ["O", 0.2951, 0.39, 0.7831], ["Ba", 0.8167, 0.1549, 0.6147], ["Ba", 0.1279, 0.167, 0.817], ["O", 0.699, 0.5998, 0.7052], ["O", 0.0289, 0.9176, 0.8344], ["Ba", 0.8432, 0.2554, 0.8406], ["Ba", 0.574, 0.3683, 0.7965], ["O", 0.3342, 0.7321, 0.5929], ["O", 0.9121, 0.7997, 0.9093], ["O", 0.3191, 0.689, 0.7502], ["Ba", 0.3532, 0.8545, 0.7956], ["O", 0.1495, 0.5925, 0.8124], ["Ba", 0.8758, 0.5306, 0.6849], ["O", 0.6377, 0.3418, 0.9604], ["Ba", 0.2764, 0.0052, 0.6812], ["O", 0.8747, 0.1931, 0.96], ["O", 0.4234, 0.5229, 0.6976], ["Ba", 0.5173, 0.7818, 0.6881], ["O", 0.0336, 0.9584, 0.9652], ["Nb", 0.8884, 0.1066, 0.7582], ["O", 0.5267, 0.7702, 0.8092], ["Ba", 0.9635, 0.6679, 0.8102], ["O", 0.8231, 0.2373, 0.7525], ["O", 0.6438, 0.109, 0.879], ["O", 0.5212, 0.3934, 0.743], ["O", 0.0933, 0.3274, 0.8518], ["O", 0.0189, 0.6587, 0.639], ["O", 0.3631, 0.9002, 0.6404], ["Nb", 0.4546, 0.3391, 0.94], ["Nb", 0.9731, 0.8615, 0.8716], ["O", 0.5228, 0.5062, 0.9655], ["Ba", 0.3472, 0.5304, 0.8255], ["O", 0.0803, 0.2333, 0.6406], ["O", 0.0213, 0.5201, 0.5917], ["O", 0.4298, 0.1929, 0.9155], ["O", 0.3252, 0.2434, 0.7029], ["O", 0.7896, 0.8299, 0.8632], ["Ba", 0.6786, 0.6891, 0.6236], ["O", 0.4384, 0.1136, 0.776], ["O", 0.599, 0.3172, 0.691], ["O", 0.6974, 0.8288, 0.9606], ["O", 0.8717, 0.6674, 0.5938], ["Ba", 0.4763, 0.6611, 0.9321], ["Nb", 0.4878, 0.8656, 0.6214], ["Ba", 0.6448, 0.1542, 0.9307], ["Ba", 0.1637, 0.8516, 0.6085], ["O", 0.7724, 0.4303, 0.8297], ["O", 0.2939, 0.156, 0.5916], ["O", 0.0895, 0.7986, 0.707], ["Ba", 0.5098, 0.6292, 0.7594], ["Nb", 0.14, 0.1569, 0.6142], ["Nb", 0.8759, 0.5113, 0.6188], ["Ba", 0.5123, 0.2641, 0.6231], ["Nb", 0.5229, 0.4201, 0.7067], ["Ba", 0.8006, 0.6232, 0.9466], ["Ba", 0.2698, 0.3248, 0.882], ["Nb", 0.1994, 0.7302, 0.7267], ["O", 0.1181, 0.5571, 0.7093], ["O", 0.5176, 0.028, 0.5952], ["O", 0.7256, 0.4966, 0.6391], ["O", 0.4566, 0.9737, 0.9601], ["Ba", 0.895, 0.7793, 0.7412], ["O", 0.3006, 0.3642, 0.9319], ["O", 0.9955, 0.0073, 0.7699], ["O", 0.8958, 0.1459, 0.7966], ["O", 0.9649, 0.6899, 0.8651], ["O", 0.7369, 0.9408, 0.7446], ["O", 0.5138, 0.4842, 0.5962], ["Ba", 0.6809, 0.5264, 0.8672], ["O", 0.0463, 0.2178, 0.736], ["O", 0.6438, 0.9673, 0.6439], ["O", 0.3394, 0.1868, 0.9655], ["Ba", 0.1632, 0.632, 0.8628], ["O", 0.7281, 0.3456, 0.5932], ["Ba", 0.2299, 0.9649, 0.9371], ["Ba", 0.5795, 0.138, 0.7364], ["Ba", 0.2578, 0.1805, 0.7526], ["O", 0.1622, 0.3181, 0.5922], ["O", 0.3465, 0.8692, 0.8481], ["Ba", 0.8967, 0.9986, 0.9322], ["O", 0.9896, 0.0144, 0.5944], ["O", 0.0926, 0.7178, 0.7579], ["O", 0.8983, 0.3803, 0.6395], ["O", 0.373, 0.8835, 0.7114], ["O", 0.9822, 0.5492, 0.9633], ["O", 0.1321, 0.0287, 0.8856], ["Ba", 0.7847, 0.8638, 0.8088], ["Ba", 0.0872, 0.4234, 0.941], ["O", 0.587, 0.4807, 0.9156], ["Ba", 0.1626, 0.3401, 0.6931], ["Ba", 0.4145, 0.1058, 0.8646], ["O", 0.6459, 0.8643, 0.594]]}, "structure_after_r2scan": {"lattice_angstrom": [[9.567, 5.524, 0.0], [-9.567, 5.524, 0.0], [0.0, 0.0, 50.395]], "sites_fractional": [["Ga", 0.0007, 0.5041, 0.5573], ["Ga", 0.1695, 0.8367, 0.5464], ["Ga", 0.0032, 0.0042, 0.5572], ["Ga", 0.1683, 0.3339, 0.5567], ["Ga", 0.3374, 0.675, 0.5589], ["Ga", 0.3371, 0.1753, 0.5575], ["Ga", 0.4976, 0.5019, 0.5608], ["Ga", 0.6613, 0.8343, 0.5605], ["Ga", 0.5024, 0.9995, 0.5588], ["Ga", 0.6753, 0.3361, 0.5587], ["Ga", 0.8321, 0.6616, 0.5588], ["Ga", 0.834, 0.1699, 0.5475], ["N", 0.1687, 0.6683, 0.543], ["N", 0.338, 0.0065, 0.5443], ["N", 0.1681, 0.1669, 0.5433], ["N", 0.3322, 0.5046, 0.545], ["N", 0.5017, 0.8367, 0.5439], ["N", 0.5069, 0.3379, 0.5456], ["N", 0.6688, 0.6709, 0.5461], ["N", 0.8342, 0.0002, 0.5448], ["N", 0.6646, 0.1662, 0.5432], ["N", 0.8356, 0.5011, 0.5434], ["N", 0.9987, 0.8349, 0.5443], ["N", 0.0023, 0.3379, 0.5434], ["Ga", 0.1676, 0.6636, 0.5044], ["Ga", 0.338, 0.0049, 0.5048], ["Ga", 0.1672, 0.1669, 0.5053], ["Ga", 0.3347, 0.5016, 0.5064], ["Ga", 0.5004, 0.8335, 0.506], ["Ga", 0.5018, 0.3357, 0.5067], ["Ga", 0.666, 0.6666, 0.5072], ["Ga", 0.8322, 0.9963, 0.5051], ["Ga", 0.6635, 0.1671, 0.5046], ["Ga", 0.833, 0.5001, 0.5056], ["Ga", 0.9959, 0.8326, 0.5048], ["Ga", 0.0033, 0.3367, 0.5045], ["N", 0.0, 0.5, 0.4925], ["N", 0.1667, 0.8333, 0.4925], ["N", 0.0, 0.0, 0.4925], ["N", 0.1667, 0.3333, 0.4925], ["N", 0.3333, 0.6667, 0.4925], ["N", 0.3333, 0.1667, 0.4925], ["N", 0.5, 0.5, 0.4925], ["N", 0.6667, 0.8333, 0.4925], ["N", 0.5, 0.0, 0.4925], ["N", 0.6667, 0.3333, 0.4925], ["N", 0.8333, 0.6667, 0.4925], ["N", 0.8333, 0.1667, 0.4925], ["Ga", 0.0, 0.5, 0.4537], ["Ga", 0.1667, 0.8333, 0.4537], ["Ga", 0.0, 0.0, 0.4537], ["Ga", 0.1667, 0.3333, 0.4537], ["Ga", 0.3333, 0.6667, 0.4537], ["Ga", 0.3333, 0.1667, 0.4537], ["Ga", 0.5, 0.5, 0.4537], ["Ga", 0.6667, 0.8333, 0.4537], ["Ga", 0.5, 0.0, 0.4537], ["Ga", 0.6667, 0.3333, 0.4537], ["Ga", 0.8333, 0.6667, 0.4537], ["Ga", 0.8333, 0.1667, 0.4537], ["N", 0.1667, 0.6667, 0.441], ["N", 0.3333, 1.0, 0.441], ["N", 0.1667, 0.1667, 0.441], ["N", 0.3333, 0.5, 0.441], ["N", 0.5, 0.8333, 0.441], ["N", 0.5, 0.3333, 0.441], ["N", 0.6667, 0.6667, 0.441], ["N", 0.8333, 1.0, 0.441], ["N", 0.6667, 0.1667, 0.441], ["N", 0.8333, 0.5, 0.441], ["N", 0.0, 0.8333, 0.441], ["N", 1.0, 0.3333, 0.441], ["Ga", 0.1667, 0.6667, 0.4021], ["Ga", 0.3333, 1.0, 0.4021], ["Ga", 0.1667, 0.1667, 0.4021], ["Ga", 0.3333, 0.5, 0.4021], ["Ga", 0.5, 0.8333, 0.4021], ["Ga", 0.5, 0.3333, 0.4021], ["Ga", 0.6667, 0.6667, 0.4021], ["Ga", 0.8333, 1.0, 0.4021], ["Ga", 0.6667, 0.1667, 0.4021], ["Ga", 0.8333, 0.5, 0.4021], ["Ga", 0.0, 0.8333, 0.4021], ["Ga", 1.0, 0.3333, 0.4021], ["N", 0.0, 0.5, 0.3894], ["N", 0.1667, 0.8333, 0.3894], ["N", 0.0, 0.0, 0.3894], ["N", 0.1667, 0.3333, 0.3894], ["N", 0.3333, 0.6667, 0.3894], ["N", 0.3333, 0.1667, 0.3894], ["N", 0.5, 0.5, 0.3894], ["N", 0.6667, 0.8333, 0.3894], ["N", 0.5, 0.0, 0.3894], ["N", 0.6667, 0.3333, 0.3894], ["N", 0.8333, 0.6667, 0.3894], ["N", 0.8333, 0.1667, 0.3894], ["Ga", 0.0, 0.5, 0.3506], ["Ga", 0.1667, 0.8333, 0.3506], ["Ga", 0.0, 0.0, 0.3506], ["Ga", 0.1667, 0.3333, 0.3506], ["Ga", 0.3333, 0.6667, 0.3506], ["Ga", 0.3333, 0.1667, 0.3506], ["Ga", 0.5, 0.5, 0.3506], ["Ga", 0.6667, 0.8333, 0.3506], ["Ga", 0.5, 0.0, 0.3506], ["Ga", 0.6667, 0.3333, 0.3506], ["Ga", 0.8333, 0.6667, 0.3506], ["Ga", 0.8333, 0.1667, 0.3506], ["N", 0.1667, 0.6667, 0.3379], ["N", 0.3333, 1.0, 0.3379], ["N", 0.1667, 0.1667, 0.3379], ["N", 0.3333, 0.5, 0.3379], ["N", 0.5, 0.8333, 0.3379], ["N", 0.5, 0.3333, 0.3379], ["N", 0.6667, 0.6667, 0.3379], ["N", 0.8333, 1.0, 0.3379], ["N", 0.6667, 0.1667, 0.3379], ["N", 0.8333, 0.5, 0.3379], ["N", 0.0, 0.8333, 0.3379], ["N", 1.0, 0.3333, 0.3379], ["H", 0.3333, 1.0, 0.3177], ["H", 0.1667, 0.1667, 0.3177], ["H", 0.3333, 0.5, 0.3177], ["H", 0.5, 0.8333, 0.3177], ["H", 0.6667, 0.6667, 0.3177], ["H", 0.6667, 0.1667, 0.3177], ["H", 0.8333, 0.5, 0.3177], ["H", 0.0, 0.8333, 0.3177], ["H", 1.0, 0.3333, 0.3177], ["Ga", 0.9981, 0.5073, 0.997], ["Ga", 0.1673, 0.8325, 0.0071], ["Ga", 0.0005, 0.9985, 0.9978], ["Ga", 0.17, 0.3386, 0.0056], ["Ga", 0.3287, 0.6585, 0.9983], ["Ga", 0.3332, 0.1679, 0.001], ["Ga", 0.5017, 0.496, 0.0008], ["Ga", 0.6681, 0.8332, 0.9962], ["Ga", 0.4889, 0.9875, 0.996], ["Ga", 0.6561, 0.3251, 0.9961], ["Ga", 0.8306, 0.6639, 0.0093], ["Ga", 0.8363, 0.1662, 0.9952], ["N", 0.1654, 0.6649, 0.0132], ["N", 0.3323, 1.0, 0.0135], ["N", 0.1637, 0.1667, 0.0128], ["N", 0.3384, 0.4995, 0.0145], ["N", 0.4975, 0.8264, 0.011], ["N", 0.5005, 0.3302, 0.0139], ["N", 0.6659, 0.6687, 0.0134], ["N", 0.8348, 0.0005, 0.011], ["N", 0.6635, 0.1603, 0.0093], ["N", 0.8262, 0.4928, 0.0124], ["N", 0.9995, 0.8321, 0.0143], ["N", 0.9998, 0.3384, 0.011], ["Ga", 0.1669, 0.6643, 0.0518], ["Ga", 0.3364, 0.0021, 0.0521], ["Ga", 0.1663, 0.1657, 0.0517], ["Ga", 0.3352, 0.5012, 0.0524], ["Ga", 0.5001, 0.8329, 0.0498], ["Ga", 0.5013, 0.3334, 0.0515], ["Ga", 0.6635, 0.6679, 0.0521], ["Ga", 0.8327, 0.0002, 0.0498], ["Ga", 0.666, 0.1651, 0.049], ["Ga", 0.8316, 0.4951, 0.0516], ["Ga", 0.0008, 0.8355, 0.0532], ["Ga", 0.9975, 0.3329, 0.0508], ["N", 0.0, 0.5, 0.0642], ["N", 0.1667, 0.8333, 0.0642], ["N", 0.0, 0.0, 0.0642], ["N", 0.1667, 0.3333, 0.0642], ["N", 0.3333, 0.6667, 0.0642], ["N", 0.3333, 0.1667, 0.0642], ["N", 0.5, 0.5, 0.0642], ["N", 0.6667, 0.8333, 0.0642], ["N", 0.5, 0.0, 0.0642], ["N", 0.6667, 0.3333, 0.0642], ["N", 0.8333, 0.6667, 0.0642], ["N", 0.8333, 0.1667, 0.0642], ["Ga", 0.0, 0.5, 0.1031], ["Ga", 0.1667, 0.8333, 0.1031], ["Ga", 0.0, 0.0, 0.1031], ["Ga", 0.1667, 0.3333, 0.1031], ["Ga", 0.3333, 0.6667, 0.1031], ["Ga", 0.3333, 0.1667, 0.1031], ["Ga", 0.5, 0.5, 0.1031], ["Ga", 0.6667, 0.8333, 0.1031], ["Ga", 0.5, 0.0, 0.1031], ["Ga", 0.6667, 0.3333, 0.1031], ["Ga", 0.8333, 0.6667, 0.1031], ["Ga", 0.8333, 0.1667, 0.1031], ["N", 0.1667, 0.6667, 0.1158], ["N", 0.3333, 1.0, 0.1158], ["N", 0.1667, 0.1667, 0.1158], ["N", 0.3333, 0.5, 0.1158], ["N", 0.5, 0.8333, 0.1158], ["N", 0.5, 0.3333, 0.1158], ["N", 0.6667, 0.6667, 0.1158], ["N", 0.8333, 1.0, 0.1158], ["N", 0.6667, 0.1667, 0.1158], ["N", 0.8333, 0.5, 0.1158], ["N", 0.0, 0.8333, 0.1158], ["N", 1.0, 0.3333, 0.1158], ["Ga", 0.1667, 0.6667, 0.1546], ["Ga", 0.3333, 1.0, 0.1546], ["Ga", 0.1667, 0.1667, 0.1546], ["Ga", 0.3333, 0.5, 0.1546], ["Ga", 0.5, 0.8333, 0.1546], ["Ga", 0.5, 0.3333, 0.1546], ["Ga", 0.6667, 0.6667, 0.1546], ["Ga", 0.8333, 1.0, 0.1546], ["Ga", 0.6667, 0.1667, 0.1546], ["Ga", 0.8333, 0.5, 0.1546], ["Ga", 0.0, 0.8333, 0.1546], ["Ga", 1.0, 0.3333, 0.1546], ["N", 0.0, 0.5, 0.1673], ["N", 0.1667, 0.8333, 0.1673], ["N", 0.0, 0.0, 0.1673], ["N", 0.1667, 0.3333, 0.1673], ["N", 0.3333, 0.6667, 0.1673], ["N", 0.3333, 0.1667, 0.1673], ["N", 0.5, 0.5, 0.1673], ["N", 0.6667, 0.8333, 0.1673], ["N", 0.5, 0.0, 0.1673], ["N", 0.6667, 0.3333, 0.1673], ["N", 0.8333, 0.6667, 0.1673], ["N", 0.8333, 0.1667, 0.1673], ["Ga", 0.0, 0.5, 0.2061], ["Ga", 0.1667, 0.8333, 0.2061], ["Ga", 0.0, 0.0, 0.2061], ["Ga", 0.1667, 0.3333, 0.2061], ["Ga", 0.3333, 0.6667, 0.2061], ["Ga", 0.3333, 0.1667, 0.2061], ["Ga", 0.5, 0.5, 0.2061], ["Ga", 0.6667, 0.8333, 0.2061], ["Ga", 0.5, 0.0, 0.2061], ["Ga", 0.6667, 0.3333, 0.2061], ["Ga", 0.8333, 0.6667, 0.2061], ["Ga", 0.8333, 0.1667, 0.2061], ["N", 0.1667, 0.6667, 0.2188], ["N", 0.3333, 1.0, 0.2188], ["N", 0.1667, 0.1667, 0.2188], ["N", 0.3333, 0.5, 0.2188], ["N", 0.5, 0.8333, 0.2188], ["N", 0.5, 0.3333, 0.2188], ["N", 0.6667, 0.6667, 0.2188], ["N", 0.8333, 1.0, 0.2188], ["N", 0.6667, 0.1667, 0.2188], ["N", 0.8333, 0.5, 0.2188], ["N", 0.0, 0.8333, 0.2188], ["N", 1.0, 0.3333, 0.2188], ["H", 0.3333, 1.0, 0.2391], ["H", 0.1667, 0.1667, 0.2391], ["H", 0.3333, 0.5, 0.2391], ["H", 0.5, 0.8333, 0.2391], ["H", 0.6667, 0.6667, 0.2391], ["H", 0.6667, 0.1667, 0.2391], ["H", 0.8333, 0.5, 0.2391], ["H", 0.0, 0.8333, 0.2391], ["H", 1.0, 0.3333, 0.2391], ["Ba", 0.2071, 0.4998, 0.6242], ["O", 0.1918, 0.0338, 0.6367], ["Ba", 0.5083, 0.7881, 0.8651], ["O", 0.6997, 0.5783, 0.7859], ["O", 0.3116, 0.5609, 0.8888], ["O", 0.3954, 0.2891, 0.8443], ["Ba", 0.0511, 0.386, 0.768], ["O", 0.2693, 0.5739, 0.9666], ["O", 0.4607, 0.7028, 0.6434], ["O", 0.2618, 0.3221, 0.7831], ["Ba", 0.8339, 0.1423, 0.6127], ["Ba", 0.0904, 0.0885, 0.8212], ["O", 0.6583, 0.533, 0.7081], ["O", 0.9666, 0.8304, 0.8352], ["Ba", 0.8058, 0.1826, 0.8414], ["Ba", 0.5299, 0.2962, 0.7979], ["O", 0.3365, 0.7216, 0.5936], ["O", 0.9562, 0.8052, 0.914], ["O", 0.2893, 0.6269, 0.7498], ["Ba", 0.3123, 0.783, 0.7965], ["O", 0.1048, 0.5206, 0.8128], ["Ba", 0.8496, 0.4866, 0.6846], ["O", 0.6355, 0.3268, 0.96], ["Ba", 0.231, 0.9388, 0.6813], ["O", 0.8687, 0.1824, 0.9594], ["O", 0.3864, 0.4578, 0.7024], ["Ba", 0.485, 0.717, 0.6966], ["O", 0.0241, 0.9631, 0.9642], ["Nb", 0.8493, 0.0351, 0.7603], ["O", 0.4833, 0.6993, 0.8147], ["Ba", 0.9186, 0.594, 0.8111], ["O", 0.7795, 0.163, 0.7561], ["O", 0.6085, 0.0437, 0.8823], ["O", 0.4929, 0.309, 0.7431], ["O", 0.0547, 0.2648, 0.8541], ["O", 0.9914, 0.6433, 0.6407], ["O", 0.3472, 0.8806, 0.6394], ["Nb", 0.4514, 0.3233, 0.9399], ["Nb", 0.9482, 0.8147, 0.8742], ["O", 0.5231, 0.4953, 0.9657], ["Ba", 0.294, 0.4539, 0.8251], ["O", 0.1105, 0.2296, 0.6414], ["O", 0.0254, 0.5225, 0.5926], ["O", 0.4217, 0.1803, 0.9144], ["O", 0.288, 0.1768, 0.7043], ["O", 0.7766, 0.8122, 0.8744], ["Ba", 0.6649, 0.6621, 0.6247], ["O", 0.3966, 0.0427, 0.7794], ["O", 0.5605, 0.2603, 0.6868], ["O", 0.6806, 0.8218, 0.9606], ["O", 0.8544, 0.6463, 0.594], ["Ba", 0.4605, 0.6368, 0.9328], ["Nb", 0.4867, 0.8601, 0.6228], ["Ba", 0.6225, 0.1184, 0.9316], ["Ba", 0.1426, 0.8146, 0.608], ["O", 0.7282, 0.3563, 0.8324], ["O", 0.3204, 0.1749, 0.5937], ["O", 0.0484, 0.7348, 0.7092], ["Ba", 0.4676, 0.5471, 0.7604], ["Nb", 0.1558, 0.1447, 0.6143], ["Nb", 0.8638, 0.4878, 0.6192], ["Ba", 0.5163, 0.1963, 0.6308], ["Nb", 0.4859, 0.35, 0.7074], ["Ba", 0.8, 0.6027, 0.9443], ["Ba", 0.2404, 0.2785, 0.8842], ["Nb", 0.1613, 0.6685, 0.7286], ["O", 0.0774, 0.4948, 0.7112], ["O", 0.5114, 0.0154, 0.5944], ["O", 0.7059, 0.4587, 0.6386], ["O", 0.4332, 0.9447, 0.962], ["Ba", 0.8539, 0.7108, 0.7433], ["O", 0.2949, 0.3437, 0.9336], ["O", 0.9552, 0.936, 0.7721], ["O", 0.8574, 0.0717, 0.7989], ["O", 0.9153, 0.6275, 0.8721], ["O", 0.6991, 0.8679, 0.7461], ["O", 0.4796, 0.5023, 0.5958], ["Ba", 0.64, 0.4592, 0.8666], ["O", 0.0048, 0.1488, 0.7379], ["O", 0.6367, 0.0031, 0.6416], ["O", 0.3421, 0.1713, 0.9657], ["Ba", 0.1152, 0.5696, 0.8634], ["O", 0.727, 0.3295, 0.5929], ["Ba", 0.2091, 0.9491, 0.9361], ["Ba", 0.5386, 0.0762, 0.7387], ["Ba", 0.2143, 0.1066, 0.7536], ["O", 0.1362, 0.2939, 0.5916], ["O", 0.303, 0.8083, 0.8493], ["Ba", 0.8689, 0.9729, 0.9293], ["O", 0.0027, 0.0004, 0.5944], ["O", 0.0596, 0.6535, 0.7603], ["O", 0.8981, 0.3624, 0.6388], ["O", 0.3332, 0.8257, 0.7132], ["O", 0.9824, 0.5409, 0.9625], ["O", 0.1216, 0.9943, 0.8773], ["Ba", 0.74, 0.7957, 0.8104], ["Ba", 0.0804, 0.4122, 0.9381], ["O", 0.5809, 0.4692, 0.9159], ["Ba", 0.1292, 0.2818, 0.6945], ["Ba", 0.3883, 0.0532, 0.8637], ["O", 0.6537, 0.8598, 0.596]]}, "definitions": "The barrier for holes is the channel's valence edge less the insulator's, and that for electrons is the insulator's conduction edge less the channel's. By our own rule, the glass's valence edge passes over one filled level for every 20 anions, which in oxides usually puts it 0.2 to 0.7 eV under the highest, and with nitrogen can put it further. Its conduction edge passes over up to as many empty levels that are spread over fewer than ten atoms.", "run_times": ["r²SCAN and HSE06 on the channel's crystal (4 atoms): 11 s on 16 vCPUs (Intel Xeon).", "melt, quench and vibrations of the glass with PET-MAD, 6 runs (92 atoms): 1,132 to 1,307 s each on 4 vCPUs (Intel Xeon).", "r²SCAN relaxation of the glass in the DFT code, 6 runs (92 atoms): 484 to 1,802 s each on 16 vCPUs (Intel Xeon).", "levels of the glass in the DFT code, once with HSE06 and twice with dielectric-dependent PBE0, 6 runs (92 atoms): 371 to 509 s each on 16 vCPUs (Intel Xeon).", "melt and quench of the insulator on the channel with PET-MAD, 10 runs (269 atoms): 1,080 to 2,506 s each on 16 vCPUs (AMD EPYC).", "r²SCAN relaxation of the stack in the DFT code, 10 runs (359 atoms): 585 to 1,638 s each on 16 vCPUs (Intel Xeon)."]}